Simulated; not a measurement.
{"property": "core-level binding energies and their shifts (XPS)", "surface": "amorphous SiO₂ with 4.1 OH per nm²", "species": "What this step leaves on the surface.", "step": "Later ligand exchange, on amorphous SiO₂ with 4.1 OH per nm²: first SnBr₄ binds at O–H and loses Br as HBr; and in this step the grafted group loses Br as HBr to another O–H", "equation": "O–H* + O–SnBr₃* → (O)₂SnBr₂* + HBr", "notation": "A star marks what is bound to the surface. The atoms before a grafted atom count the surface's hydrogens that its ligands have taken, and it may be bonded to more.", "molecules": ["SnBr₄, tin tetrabromide", "HBr, hydrogen bromide"], "structure_from": "r²SCAN+rVV10 in our DFT code relaxed it, after a search with a learned potential. In that functional the step's energy is +1.26 eV, where a negative one is downhill. That doesn't show that the step occurs, and the product may have lower forms.", "series": ["Core levels after a step on several surfaces: first SnBr₄ binds at X–H and loses Br as HBr; and in this step the grafted group loses Br as HBr to another X–H, changing the surface", "Core levels after a step on amorphous SiO₂ with 4.1 OH per nm²: first MBr₄ binds at O–H and loses Br as HBr; and in this step the grafted group loses Br as HBr to another O–H, changing the central atom M", "Core levels after a step on amorphous SiO₂ with 4.1 OH per nm²: first SnL₄ binds at O–H and loses L as HL; and in this step the grafted group loses L as HL to another O–H, changing the ligand L"], "slab": "The slab was cut from a glass that the learned potential PET-MAD-S 1.6 quenched from the melt, and that r²SCAN+rVV10 relaxed to zero stress. Its lower part is held, and the cut bonds there are capped with H or OH. That potential chose which silanols to condense, and annealed the top, and r²SCAN+rVV10 then chose among several forms. Here its cell has 60 O, 29 Si, 10 H, Sn and 2 Br in all, on 1.45 nm², which makes 0.69 of the added species per nm². This is one patch of 1.5 nm² of one glass, whose sites differ from each other and from other patches'. It has strained small rings, and hollows about 5 Å deep. The clean face is metastable, as a rearranged form of a slab of 101 atoms lies about 1.6 eV lower in r²SCAN+rVV10.", "definition": "A binding energy is the energy that takes one electron out of that atom's core shell, with the other electrons relaxed and the nuclei held, as in the main line of an X-ray photoelectron spectrum (XPS). It counts from the clean face's vacuum level, with the substrate's own lines held where they are on the clean face, as spectra are aligned in practice. A measured spectrum counts from the sample's Fermi level, and so lies several eV lower, so it's the distances between the lines here, the substrate's included, that compare with one. A shift is this line less the other, so that a positive one is a higher binding energy. Its initial-state part is the change in the depth of the shell's Kohn–Sham level without a hole, and its final-state part is the rest, which is negative where the hole is better screened. Satellites, multiplets and vibrations are left out.", "method": "Plane-wave PAW DFT in VASP 6.6.1, in r²SCAN, HSE06 and PBEsol, all on that one structure, with a cutoff of 450 eV, real-space projectors, Gaussian smearing of 0.05 eV, the Γ point, and the Coulomb kernel cut off across the vacuum. The PAW files are O, Si_GW, H, Sn_d and Br_GW. Each energy is the difference of two self-consistent total energies, with and without the hole (ΔSCF). The hole is spherical and has no spin, and the rest of the core is frozen. The runs have no spin. The electron leaves the slab. Our own classical correction turns the thin slab, with a hole in every cell, into a thick solid with one hole. It treats the hole as a charge in a layered dielectric (after Komsa and Pasquarello, Phys. Rev. Lett. 110, 095505, 2013), whose permittivity is the slab's own answer to a field in r²SCAN. With a hole the bands' fillings are held, with few or no empty bands, so VASP's warnings of too few bands and of their order are expected. The energy is minimised until a step gains under 3 meV, or for at most 16 steps (twice, if those still gain over 30), in PBEsol from the ground state's orbitals, and then in each other functional from the last one's. That aims at the state which grows out of the ground state, though where the hole pulls an empty level down, electrons can drift into it. Charges are Bader's, from critic2, and count the hole's own. They're only a rough guide to a shift, since a hole makes its atom's basin swell, and the border between two atoms of one element moves easily. So a species' gain of Bader electrons overstates what the hole draws from the slab, most of all where its atom is bonded to the surface. A bond here is a distance within about 0.4 Å of the sum of two covalent radii.", "scale": "The calculation gives only differences, so each functional is made to match one measured line of each element, which no shift depends on: Sn 3d5/2 at 484.9 eV from the Fermi level in white tin (as given by the X-Ray Data Booklet), with HSE06 made to match r²SCAN on SnMe4 gas instead; Br 3d5/2 at 77.36 eV in HBr gas (as given by Beach, 1985); O 1s at 539.9 eV in H2O gas (as given by Ozaki et al., 2016); Si 2p3/2 at 107.1 eV in SiH4 gas (our estimate from the 107.3 eV that Ozaki et al., 2016 give for Si 2p, which we take for the doublet's centre). ", "known_errors": "Our lab check was on OH, water and small molecules on oxides, half of them on TiO₂. r²SCAN missed 14 measured shifts between two lines of one element in one sample by 0.30 eV on average, or 11% of their mean size (HSE06 by 0.31 eV and PBEsol by 0.29 eV), and by 1.1 at most, and had the right sign in 14 of the 14 of 0.2 eV or more. It missed 4 distances between lines of unlike elements by 0.34 eV on average, or 0.16% (HSE06 by 0.26 eV and PBEsol by 0.53 eV), and by 0.5 at most. That met our own marks. It had no case like this one, with such a species on this sort of substrate, so these values' errors may be larger. The scale of Sn is set in a metallic crystal, and carries over to other materials less well. On such scales r²SCAN's binding energies of gases were off from measurements by -0.1 to +0.1 eV for Sn, -1.2 to -0.3 eV for Ti, -1.1 to -0.3 eV for Cr, +0.3 to +0.4 eV for Fe and +0.2 to +0.9 eV for Co (at most 0.3%), and no other element was tested. A distance between such a line and another element's has that error too, and shifts between like compounds should be surer. On the molecules by which we chose the PAW files, r²SCAN's shifts differed on average from those of all-electron PySCF, whose whole core relaxes, by 0.03 eV for Sn (1%; 5 molecules; 0.17 eV in the final-state part alone), 0.08 eV for Br (3%; 4 molecules; 0.01 eV in the final-state part alone), 0.03 eV for O (2%; 8 molecules; 0.05 eV in the final-state part alone) and 0.18 eV for Si (7%; 6 molecules; 0.11 eV in the final-state part alone). In tests on a few insulators and semiconductors, a line moved by 0.03 eV on average and 0.16 at most with the holes twice as far apart, at the same coverage (21 holes, in PBEsol); by 0.03 eV on average and 0.10 at most with a thicker slab (9 holes, in PBEsol); by 0.01 eV on average and 0.08 at most with a finer k-mesh (15 holes, in PBEsol); by 0.03 eV on average and 0.13 at most with a cutoff of 600 eV and exact projectors (9 holes, in r²SCAN). Between our thin slabs of one compound, the distance of the substrate's own lines from each other varies by up to about 0.4 eV (0.7 in SrTiO₃). No shift of a surface species from a free molecule was checked against measurements, and such a one also has the error of the face's vacuum level. The lines are for this coverage, and include the field of the species in the other cells. In three PBEsol tests outside metals, a quarter of the coverage moved a line by 0.14 to 0.37 eV, or 14 to 27% of the species' change to the vacuum level. A line also depends on its structure: bonds 0.02 Å shorter moved one molecule's Hf 4f by 0.22 eV.", "substrate": {"about": "Its own lines are of a hole on one atom near the clean slab's middle, which is only 5 Å under its outermost atoms, moved by their initial-state shifts to the mean of that element's atoms there.", "binding_energy_eV": {"Si 2p3/2": {"r²SCAN": 108.86, "HSE06": 108.91, "PBEsol": 108.59}, "O 1s": {"r²SCAN": 538.2, "HSE06": 538.17, "PBEsol": 538.16}}, "standard_deviation_of_those_atoms'_levels_in_r²SCAN_eV": {"Si": 0.18, "O": 0.16}, "electronic_permittivity_in_the_slab's_middle_in_r²SCAN": 2.3, "change_of_the_vacuum_level_from_the_clean_face's_in_r²SCAN_eV": -0.19}, "lines": [{"line": "Sn 3d5/2", "atom": "Sn1", "which_is": "Sn in Br2Sn, bonded to 2 Br, and to 2 O of the surface", "atoms_like_it_with_itself": 1, "bond_lengths_ang": {"Br": [2.43, 2.43], "surface O": [1.95, 1.97]}, "height_over_the_clean_face's_outermost_heavy_atom_ang": 0.9, "binding_energy_eV": {"r²SCAN": 494.31, "HSE06": 494.41, "PBEsol": 494.03}, "shifts": [{"from": "free SnBr4's Sn bonded to 4 Br", "eV": {"r²SCAN": -0.22, "HSE06": -0.16, "PBEsol": -0.22}, "initial-state_part_in_r²SCAN_eV": 0.09, "final-state_part_in_r²SCAN_eV": -0.31}], "in_r²SCAN": {"bader_charge_without_and_with_the_hole_e": [2.09, 2.27], "species'_gain_of_bader_electrons_with_the_hole": 0.31, "correction_for_the_hole's_images_already_included_eV": 2.48}}, {"line": "Br 3d5/2", "atom": "Br2", "which_is": "Br in Br2Sn, bonded to Sn", "atoms_like_it_with_itself": 2, "bond_lengths_ang": {"Sn": [2.43]}, "height_over_the_clean_face's_outermost_heavy_atom_ang": 2.5, "binding_energy_eV": {"r²SCAN": 76.25, "HSE06": 76.3, "PBEsol": 76.21}, "shifts": [{"from": "free SnBr4's Br bonded to Sn", "eV": {"r²SCAN": 0.0, "HSE06": 0.05, "PBEsol": -0.02}, "initial-state_part_in_r²SCAN_eV": 0.45, "final-state_part_in_r²SCAN_eV": -0.45}], "in_r²SCAN": {"bader_charge_without_and_with_the_hole_e": [-0.4, 0.22], "species'_gain_of_bader_electrons_with_the_hole": 0.22, "range_of_the_like_atoms'_initial-state_shifts_from_this_one_eV": [0.0, 0.3], "correction_for_the_hole's_images_already_included_eV": 2.55}}, {"line": "O 1s", "atom": "O3", "which_is": "surface O bonded to Si, and to Sn of the species", "atoms_like_it_with_itself": 2, "bond_lengths_ang": {"Si": [1.62], "species Sn": [1.95]}, "height_over_the_clean_face's_outermost_heavy_atom_ang": -0.3, "binding_energy_eV": {"r²SCAN": 537.67, "HSE06": 537.66, "PBEsol": 537.68}, "shifts": [{"from": "the substrate's own line", "eV": {"r²SCAN": -0.54, "HSE06": -0.51, "PBEsol": -0.49}, "initial-state_part_in_r²SCAN_eV": 0.05, "final-state_part_in_r²SCAN_eV": -0.59}], "in_r²SCAN": {"bader_charge_without_and_with_the_hole_e": [-1.42, -0.82], "range_of_the_like_atoms'_initial-state_shifts_from_this_one_eV": [0.0, 0.17], "correction_for_the_hole's_images_already_included_eV": 2.39}}], "agreement_of_the_functionals": {"shifts_whose_sign_they_agree_on": 2, "shifts_whose_sign_they_disagree_on": 0, "other_shifts_within_0.1_eV_of_zero_in_one_or_more": 1, "their_mean_span": "0.06 eV, or 24% of the shifts' mean size"}, "clean_face's_top_atoms'_binding_energies_in_r²SCAN_eV": ["O bonded to H and Si, 0.0 Å deep: 537.80", "O bonded to H and Si, 0.4 Å deep: 538.92", "O bonded to 2 Si, 2.8 Å deep: 538.15"], "structure": {"about": "In Å, with z along the outward normal. The atoms with lines are numbered, and the rest of the species and the slab's nearest atoms follow.", "cell_ang": [[12.048, 0.0, 0.0], [-0.184, 12.041, 0.0], [0.0, 0.0, 23.0]], "atoms": ["Sn1 0.00 0.00 0.00", "Br2 -0.31 1.75 1.66", "O3 1.54 0.31 -1.16", "Br 0.28 -2.17 1.05", "Si 1.50 1.56 -2.20", "O -1.43 0.13 -1.35", "H 1.50 -3.60 -0.70", "O -0.01 2.14 -2.28", "O 2.47 2.75 -1.64", "O 2.00 1.08 -3.68", "H -2.38 -1.29 -1.12", "Si -1.50 1.45 -2.32", "O -2.48 -2.24 -0.93", "O 1.57 -4.34 -1.30"]}, "run_times": ["the ground state of a slab in VASP, in PBEsol and then r²SCAN and then HSE06, with its answer to a field (102 atoms): 857 s on 16 vCPUs (AMD EPYC).", "a core hole of a slab in VASP, in PBEsol and then r²SCAN and then HSE06, 3 runs (102 atoms): 377 to 907 s each on 16 vCPUs (AMD EPYC)."]}